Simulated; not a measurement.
{"formula": "Sr2NiSbN", "space_group": "P4/mmm", "property": "orbital make-up of the electronic states", "method": {"name": "r²SCAN, with Löwdin's projections of the states", "program": "our DFT code", "known_error": "In our tests on 61 crystals, our DFT code and VASP agreed within 0.05 eV on a centre and 1 point on a share nine times in ten, but another choice of orbitals often changes a share by 10 to 60% of itself, and typically moves a centre by 0.1 eV, or by 0.3 for an early metal's d and 0.7 for a metal's p."}, "notes": ["Our DFT code projects the states on free atoms' orbitals, made orthogonal by Löwdin's method, and our own script averages over energy, so counts and shares are approximate.", "A shell's centre is the mean energy of the middle 80% of its filled states, over all its element's atoms, and its marks are the means around their 10% and 90% points. Its count includes its share of the bonds, so a formally empty shell has one too.", "What a shell has below the lowest energy that is counted, as in the 2s bands of N, O and F, is left out, so its count can be short.", "Energies are from the Fermi level, and states are counted down to −12 eV, or −17 for Sb 5s. A shell may have gaps between its marks, so its centre is a mean and needn't be a level. Weight in a distant band can pull a mark far out, and the centre too.", "Densities of states are of both spins, and are converged to about 5%, except beside narrow peaks and in dips. Those at the Fermi level are averaged over about 0.1 eV, so beside a steep edge they take in its tail.", "The rest of the states lies in shells that aren't named, such as most elements' outer s, or in no orbital, as between the atoms. Most metals' empty p shells aren't projected on, so their neighbours' counts and shares take in part of that weight.", "The empty d shell of Sr is projected on for the shares, and not for the counts.", "The d shell of Sr is wide enough to take in part of the neighbours' states, so its weight at the Fermi level can be too high.", "These states are calculated without spin–orbit coupling, which would split Sb 5p."], "structure": {"cell": {"a": 5.693, "c": 3.531}, "sites": [["Sr", "2e", 0, 0.5, 0.5], ["Ni", "1a", 0, 0, 0], ["Sb", "1c", 0.5, 0.5, 0], ["N", "1b", 0, 0, 0.5]], "relaxed_in": "r²SCAN", "starting_structure": "a calculated one from the Alexandria database"}, "values": {"filled_shells": {"Ni 3d": {"electrons_per_atom": 8.6, "centre_eV": -2.08, "lower_mark_eV": -4.5, "upper_mark_eV": -1.0}, "Sb 5s": {"electrons_per_atom": 1.8, "centre_eV": -8.82, "lower_mark_eV": -9.5, "upper_mark_eV": -7.0}, "Sb 5p": {"electrons_per_atom": 4.5, "centre_eV": -1.98, "lower_mark_eV": -3.3, "upper_mark_eV": -0.7}, "N 2p": {"electrons_per_atom": 4.5, "centre_eV": -3.85, "lower_mark_eV": -5.8, "upper_mark_eV": -1.2}}, "states_at_the_fermi_level_per_eV_per_atom": 0.32, "mean_states_per_eV_per_atom_in_ranges_from_the_fermi_level": {"−1.5 to 0 eV": 0.62, "−0.3 to 0 eV": 0.34, "0 to 0.3 eV": 0.35, "0 to 1.5 eV": 0.27}, "shares_at_the_fermi_level_percent": {"Ni 3d": 40, "N 2p": 24, "Sb 5p": 18, "Sr 4d": 13, "Sb 5s": 1, "the rest": 4}, "states_at_the_fermi_level_per_eV_per_atom_of_its_element": {"Sr 4d": 0.1, "Ni 3d": 0.64, "Sb 5s": 0.012, "Sb 5p": 0.3, "N 2p": 0.39}}, "ground_state": {"method": "r²SCAN", "program": "our DFT code", "energy_above_hull_meV_per_atom": 65, "magnetic_order": "none"}, "notes_on_the_results": {"notes": ["Within 1.5 eV of the Fermi level the density of states, per eV and atom and averaged over about 0.1 eV, is highest (1.22) at the lower end of that range. Within 1.5 eV of the Fermi level it is lowest (0.11) at +1.35 eV."]}, "run_times": {"this_property": ["Our DFT code, r²SCAN single point with density of states, 2 runs (5 atoms, 360 k-points, 2,736-point k-mesh for the density of states): 34 to 36 s each on 4 vCPUs (AMD EPYC).", "Of these, the runs added for the analysis of the shells (methods run: r²SCAN) used 2.3 vCPU-minutes.", "Of these, the runs added for the analysis of the Fermi level (methods run: r²SCAN) used 2.4 vCPU-minutes.", "A calculation may also rest on runs that weren't added for it."]}}